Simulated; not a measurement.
{"formula": "Ba2MgMoO6", "space_group": "Fm-3m", "property": "Seebeck coefficient against doping and temperature", "of": {"carriers": "holes"}, "method": {"name": "Boltzmann equation at a constant relaxation time, on HSE06's bands with spin–orbit coupling, as our own script fitted them to its levels and r²SCAN's", "program": "The DFT code and BoltzTraP2 26.3.1"}, "notes": ["BoltzTraP2 interpolated the bands from 59 k-points that symmetry leaves distinct, and misses further points near the edges by about 1 meV.", "Each mass is that of one parabolic band with as many holes and the same conductivity or Seebeck coefficient.", "While one sign of carrier conducts, the coefficient depends on how the relaxation time changes with energy, and not on its length. The second set of values has scattering in proportion to the density of states, which in doped crystals missed measurements by more, nearly always falling short, and sometimes had the wrong sign.", "Doping only moves the Fermi level in the static crystal's bands, which is crude at 10²¹ per cm³. Phonon drag and polarons are left out, and whether the crystal can be so doped or so heated isn't calculated.", "The remaining notes are on the crystal's structure and ground state.", "The gap in r²SCAN is typically 20 to 30% too narrow, by our tests."], "caution": "Some of these results are doubtful; see the notes after them.", "values": {"net_doping_per_cm3": [1e+18, 1e+19, 1e+20, 1e+21], "seebeck_coefficient_microvolt_per_K": {"300 K": [750, 552, 355, 169], "600 K": [824, 625, 427, 231], "900 K": [858, 659, 461, 263]}, "seebeck_coefficient_with_scattering_by_density_of_states_microvolt_per_K": {"300 K": [686, 488, 296, 138], "600 K": [792, 594, 397, 207], "900 K": [832, 634, 436, 239]}, "conductivity_over_relaxation_time_1e18_per_ohm_m_s": {"300 K": [0.013, 0.13, 1.3, 13], "600 K": [0.012, 0.12, 1.2, 12], "900 K": [0.011, 0.11, 1.1, 11]}, "fermi_level_below_the_valence_band_top_eV": {"300 K": [-0.15, -0.09, -0.03, 0.04], "600 K": [-0.37, -0.25, -0.13, 0.0], "900 K": [-0.6, -0.42, -0.24, -0.05]}, "conductivity_mass_in_electron_masses": {"300 K": [2.1, 2.1, 2.2, 2.2], "600 K": [2.3, 2.3, 2.3, 2.3], "900 K": [2.5, 2.5, 2.5, 2.5]}, "seebeck_mass_in_electron_masses": {"300 K": [7.3, 7.3, 7.3, 7.3], "600 K": [6.4, 6.4, 6.4, 6.2], "900 K": [5.6, 5.6, 5.6, 5.4]}, "highest_power_factor_over_relaxation_time_1e10_W_per_m_K2_s": {"300 K": 37, "600 K": 65, "900 K": 77}, "doping_at_that_power_factor_per_cm3": {"300 K": 1e+21, "600 K": 1e+21, "900 K": 1e+21}, "seebeck_coefficient_at_that_power_factor_microvolt_per_K": {"300 K": 169, "600 K": 231, "900 K": 263}, "gap_of_these_bands_eV": 3.45}, "structure": {"cell": {"a": 8.098}, "sites": [["Ba", "8c", 0.25, 0.25, 0.25], ["Mg", "4a", 0, 0, 0], ["Mo", "4b", 0.5, 0.5, 0.5], ["O", "24e", 0.2618, 0, 0]], "relaxed_in": "r²SCAN", "starting_structure": "a calculated one from the Materials Cloud three-dimensional crystals database, as copied in the data set Massive Atomic Diversity"}, "ground_state": {"method": "r²SCAN", "program": "dft", "energy_above_hull_meV_per_atom": 0, "magnetic_order": "none"}, "notes_on_the_results": {"notes": ["The bands are r²SCAN's, corrected by a fit to HSE06's own levels at 52 k-points. Near the edges the fit misses a point that is left out of it by about 1 meV, on average.", "The bands have a gap of 3.45 eV, against a gap of 2.49 eV in r²SCAN with spin–orbit coupling.", "Within 0.3 eV of their top, the valence bands have maxima at Γ (one valley, shared by 2 bands), at Γ (one valley, 0.02 eV lower) and at Γ (one valley, shared by 2 bands, 0.25 eV lower).", "The highest power factor is sought among the dopings of 10¹⁷ to 10²¹ per cm³ that give the coefficient the carriers' own sign, and leave the Fermi level within 0.5 eV of the gap. At 300, 600 and 900 K it is still rising at one of those limits."], "on_the_method": {"known_error": "In our only tests with gaps over 1 eV in r²SCAN, on three oxides and TiCoSb, whose gaps reach 2.2 eV, it fell short of all 14 measured coefficients, typically by a third."}}, "run_times": {"this_property": ["r²SCAN+SOC single point with band energies, 2 runs (10 atoms, 4×4×4 k-mesh): 13 s (bands at 20 k-points) and 13 s (bands at 4 k-points) on 4 vCPUs (AMD EPYC).", "r²SCAN+SOC single point with band energies (10 atoms, 4×4×4 k-mesh, bands at 71 k-points): 14 s on 16 vCPUs (AMD EPYC).", "Gaussian-process model of a hybrid's correction to the bands, 3 runs: 1 to 2 s each on 4 vCPUs (Intel Xeon), summing to 5 s.", "HSE06+SOC single point with band energies, 2 runs (10 atoms, 3×3×3 k-mesh, light settings): 54 s (bands at 20 k-points) and 64 s (bands at 28 k-points) on 16 vCPUs (AMD EPYC).", "BoltzTraP2, band interpolation and Boltzmann transport (10 atoms, 10 bands, 59 irreducible k-points): 9 s on 4 vCPUs (Intel Xeon).", "BoltzTraP2, band interpolation and search for valleys (10 atoms, 10 bands, 59 irreducible k-points): 4 s on 4 vCPUs (Intel Xeon).", "Together these used 38 vCPU-minutes."]}}